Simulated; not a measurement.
{"formula": "Ca6N3Se", "space_group": "P2_1/m", "property": "electric field gradients and quadrupole couplings", "method": {"name": "r²SCAN", "program": "dft", "known_error": "In our tests on 74 crystals, none a known magnet or with a U, 83 quadrupole couplings lay typically 10% from the measured ones, but small ones can be far off, and in four salts with nearly degenerate d orbitals Fe's Mössbauer splittings were mostly 1.6 to 3 times too large."}, "notes": ["The gradients are for atoms at rest. Vzz is the tensor's principal value of largest size. A coupling is the size of eQVzz/h, for the isotope's tabulated quadrupole moment Q (Stone, IAEA, INDC(NDS)-0833, 2021). A site's number counts its element's sites in the structure's order.", "The gradients are those of the magnetic state, whose order, uneven filling of the orbitals or slight distortion can give a site a gradient or an asymmetry that the structure's symmetry forbids. Where it makes a site's atoms differ, the largest is given. An NQR line leaves out the hyperfine field of that order, which would split it.", "The remaining notes are on the crystal's structure and ground state.", "r²SCAN can choose the wrong magnetic order, or give one to a crystal that really has none."], "caution": "Some of these results are doubtful; see the notes after them.", "values": {"sites": {"Ca1": {"Vzz_1e21_V_per_m2": 2.31, "asymmetry": 0.37, "isotope": "43Ca", "quadrupole_coupling_size_MHz": 2.28, "highest_NQR_line_MHz": 0.482}, "Ca2": {"Vzz_1e21_V_per_m2": 3.82, "asymmetry": 0.45, "isotope": "43Ca", "quadrupole_coupling_size_MHz": 3.77, "highest_NQR_line_MHz": 0.79}, "Ca3": {"Vzz_1e21_V_per_m2": 5.21, "asymmetry": 0.89, "isotope": "43Ca", "quadrupole_coupling_size_MHz": 5.14, "highest_NQR_line_MHz": 1.01}, "Ca4": {"Vzz_1e21_V_per_m2": 2.69, "asymmetry": 0.47, "isotope": "43Ca", "quadrupole_coupling_size_MHz": 2.66, "highest_NQR_line_MHz": 0.556}, "Ca5": {"Vzz_1e21_V_per_m2": 3.44, "asymmetry": 0.52, "isotope": "43Ca", "quadrupole_coupling_size_MHz": 3.39, "highest_NQR_line_MHz": 0.706}, "Ca6": {"Vzz_1e21_V_per_m2": -2.35, "asymmetry": 0.41, "isotope": "43Ca", "quadrupole_coupling_size_MHz": 2.32, "highest_NQR_line_MHz": 0.488}, "N1": {"Vzz_1e21_V_per_m2": 0.89, "asymmetry": 0.59, "Vzz_axis": "at 32° to its shortest bond (to Ca)", "isotope": "14N", "quadrupole_coupling_size_MHz": 0.438, "highest_NQR_line_MHz": 0.393}, "N2": {"Vzz_1e21_V_per_m2": 0.81, "asymmetry": 0.32, "Vzz_axis": "at 39° to its shortest bond (to Ca)", "isotope": "14N", "quadrupole_coupling_size_MHz": 0.401, "highest_NQR_line_MHz": 0.333}, "N3": {"Vzz_1e21_V_per_m2": 3.32, "asymmetry": 0.45, "Vzz_axis": "at 76° to its shortest bond (to Ca)", "isotope": "14N", "quadrupole_coupling_size_MHz": 1.64, "highest_NQR_line_MHz": 1.42}, "Se": {"Vzz_1e21_V_per_m2": -10.3, "asymmetry": 0.33}}}, "structure": {"cell": {"a": 9.907, "b": 3.671, "c": 11.342, "beta": 102.24}, "sites": [["Ca", "2e", 0.0086, 0.25, 0.1163], ["Ca", "2e", 0.1845, 0.25, 0.7557], ["Ca", "2e", 0.2982, 0.25, 0.3074], ["Ca", "2e", 0.423, 0.25, 0.5862], ["Ca", "2e", 0.6875, 0.25, 0.9753], ["Ca", "2e", 0.9, 0.25, 0.5548], ["N", "2e", 0.1528, 0.25, 0.9555], ["N", "2e", 0.6526, 0.25, 0.555], ["N", "2e", 0.9645, 0.25, 0.3455], ["Se", "2e", 0.5444, 0.25, 0.1925]], "relaxed_in": "r²SCAN", "starting_structure": "a calculated one from the Alexandria database"}, "ground_state": {"method": "r²SCAN", "program": "dft", "energy_above_hull_meV_per_atom": 92, "magnetic_order": "ferromagnetic", "kind_of_order_is_decided_in_this_method": false}, "notes_on_the_results": {"notes": ["By Löwdin's projections, N1's p orbital along the axis of Vzz holds 1.42 electrons, and the two across it 1.46 each on average; N2's p orbital along the axis of Vzz holds 1.44 electrons, and the two across it 1.45 each on average; N3's p orbital along the axis of Vzz holds 1.38 electrons, and the two across it 1.48 each on average. These counts move charge from anions to cations, so they compare only between sites with like neighbours, and to about 0.03 electron. In our tests an imbalance of under 0.2 electron followed the gradient poorly.", "Where the asymmetry is near 1, Vzz's sign and axis say little.", "The remaining notes are on the crystal's structure and ground state.", "The magnetic order is undecided, since a rougher run with opposed spins, which are slight within the atomic spheres, ended near or below parallel spins and wasn't followed up.", "In r²SCAN, a gap as narrow as this crystal's is often half the real one, or less."]}, "run_times": {"this_property": ["r²SCAN single point with electric field gradients (20 atoms, 100 k-points, spin-polarised): 45 s on 16 vCPUs (Intel Xeon).", "r²SCAN single point (20 atoms, 100 k-points, spin-polarised): 46 s on 16 vCPUs (Intel Xeon).", "Together these used 24 vCPU-minutes."]}}